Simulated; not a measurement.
{"material": "amorphous B₀.₆La₀.₄O₀.₉₁N₀.₃₉ on monolayer WSe₂", "family": "amorphous insulators on monolayer channels", "design": {"channel": "WSe2", "host": "B", "guest": "La", "share": 0.4, "nitrogen": 0.3}, "what": "one periodic stack of amorphous B₀.₆La₀.₄O₀.₉₁N₀.₃₉ and monolayer WSe₂, with two interfaces", "formula": "La24W12B36H8N24O58Se24", "method": "A stack is periodic, with one perfect trigonal prismatic sheet of 12 formula units between the two faces of a film of the insulator. The film was melted and quenched alone by the learned potential PET-MAD, with every mass set to 25 u, and four hydrogens on each face, which extra anions balance (two H₂O in an oxide). Restraints kept it within 21 Å, the anions apart, and each hydrogen on an anion near its face. That potential, with D3's dispersion, laid the sheet on the film and set the stack's height. Then r²SCAN+rVV10 relaxed its atoms for up to about eight steps at Γ, and r²SCAN at one other k-point lined up the sheet and the film's middle by the potentials at their atoms. The insulator's edges are medians over 6 cells of the glass alone, which PET-MAD quenched and r²SCAN relaxed. They are from PBE0 with 1/ε∞ of exact exchange, in one snapshot of PET-MAD's zero-point and 300 K vibrations. The sheet is cut from the 2H crystal, as r²SCAN+rVV10 relaxes that. Its edges are the free sheet's in HSE06, each moved as spin–orbit coupling moves r²SCAN's. The code is our DFT code, but for the crystal, the spin–orbit shifts and the glass's ε∞, which are VASP's.", "check_against_measurements": {"summary": "This method failed its check, against 20 barriers for holes by photoemission on MoS₂ and WS₂ of one or more layers. A change of insulator was 1.31 eV off (root mean square), where 0.5 was allowed and predicting no change gives 1.28. The values were 1.0 eV off, and the worst, one each of TiO₂ and ZnO, 2.5 eV. Three changes of channel on silica were 0.95 eV off, against 0.57. Six conduction edges by internal photoemission were from 0.4 eV too low to 1.4 eV too high. These figures are from before hydrogen was tethered to the anions in the melt. The channel's gap, which the barrier for electrons subtracts, is unchecked, as are the density, the permittivity and the bonds.", "properties": {}}, "caveats": ["The barriers rest on the dipoles of the film's faces, which the potential and the assumed amount of hydrogen set, and the standard errors leave that out. The potential feels no long-range field, and nothing keeps a film unpolarised. So a stack's barriers are for the film's middle, between faces whose own can differ by 2 eV. An insulator that is grown on a sheet may meet it quite differently, and its screening of the sheet's gap isn't included.", "A stack has a gap if r²SCAN gives it over 0.3 eV at its one k-point. The others are averaged in, and the mean is unsound if they are the majority.", "By our own rule, a cell is partly crystallised if its cations' strongest Bragg peak is over half a perfect crystal's. Glassy ones have 0.15 to 0.4 of it, and some lie between.", "The hybrid's gaps of these glasses can miss those of real films by about 2 eV either way. Silica's is 9.9 eV against a measured 8.9 (Afanas'ev and Stesmans, 2000).", "The quick quench leaves defects in some films, such as molecules of water, or silicon with under four anions."], "this_stack": {"electron_barrier_ev": 2.566, "hole_barrier_ev": 0.703, "r2scan_gap_at_one_k_point_ev": 1.523}, "mean_of_all_stacks": {"electron_barrier_ev": 2.305, "hole_barrier_ev": 0.961, "percent_with_a_gap": 100.0}, "partly_crystallised": false, "strongest_bragg_peak_of_the_cations": 0.115, "closest_pair_across_without_hydrogen": {"atoms": "Se–O", "angstrom": 3.16}, "hydrogens_on_no_anion": 0, "oxygens_with_two_or_more_hydrogens": 0, "quench_ps": 15.0, "structure_from_learned_potential": {"lattice_angstrom": [[11.424, 0.0, 0.0], [-5.712, 9.894, 0.0], [0.0, 0.0, 26.019]], "sites_fractional": [["W", 0.1818, 0.6706, 0.062], ["Se", 0.8481, 0.3369, 0.9978], ["Se", 0.8492, 0.3355, 0.1255], ["W", 0.347, 0.0024, 0.0626], ["Se", 0.0153, 0.6703, 0.9982], ["Se", 0.0158, 0.6705, 0.1265], ["W", 0.1813, 0.1699, 0.0618], ["Se", 0.8488, 0.8364, 0.998], ["Se", 0.8486, 0.8382, 0.1263], ["W", 0.3485, 0.5042, 0.0616], ["Se", 0.0153, 0.1694, 0.997], ["Se", 0.0145, 0.17, 0.1255], ["W", 0.5145, 0.8369, 0.0618], ["Se", 0.1821, 0.5045, 0.9972], ["Se", 0.1813, 0.5027, 0.1255], ["W", 0.514, 0.3365, 0.063], ["Se", 0.1812, 0.0025, 0.9984], ["Se", 0.1811, 0.0041, 0.1263], ["W", 0.6823, 0.6721, 0.0625], ["Se", 0.3492, 0.337, 0.9982], ["Se", 0.348, 0.3375, 0.1256], ["W", 0.8484, 0.0034, 0.0615], ["Se", 0.5159, 0.6708, 0.998], ["Se", 0.5143, 0.6705, 0.126], ["W", 0.6817, 0.1697, 0.0619], ["Se", 0.348, 0.8374, 0.998], ["Se", 0.3483, 0.8363, 0.1262], ["W", 0.8509, 0.5038, 0.0625], ["Se", 0.5128, 0.171, 0.9997], ["Se", 0.5151, 0.1696, 0.1262], ["W", 0.0148, 0.8367, 0.0624], ["Se", 0.6833, 0.5032, 0.0004], ["Se", 0.6823, 0.5042, 0.1259], ["W", 0.0153, 0.3364, 0.0611], ["Se", 0.6812, 0.0035, 0.9977], ["Se", 0.6815, 0.0032, 0.1256], ["O", 0.3097, 0.3942, 0.8342], ["La", 0.1415, 0.4442, 0.6984], ["La", 0.9803, 0.9134, 0.5199], ["O", 0.061, 0.6308, 0.5854], ["O", 0.3283, 0.4346, 0.5514], ["La", 0.1722, 0.6248, 0.5082], ["O", 0.8637, 0.9907, 0.8456], ["O", 0.2977, 0.2712, 0.4437], ["N", 0.9898, 0.5377, 0.3671], ["B", 0.0395, 0.9072, 0.4004], ["O", 0.1098, 0.3829, 0.528], ["B", 0.0297, 0.9474, 0.6585], ["O", 0.5606, 0.1946, 0.423], ["O", 0.4778, 0.9257, 0.6273], ["B", 0.1947, 0.3873, 0.5674], ["O", 0.8709, 0.1139, 0.3823], ["O", 0.7858, 0.6971, 0.6761], ["O", 0.7454, 0.7443, 0.5471], ["La", 0.0699, 0.1544, 0.8363], ["B", 0.6694, 0.3083, 0.4352], ["N", 0.6103, 0.5453, 0.8841], ["N", 0.488, 0.6272, 0.6091], ["N", 0.9573, 0.0112, 0.6774], ["B", 0.6344, 0.7142, 0.2953], ["N", 0.2007, 0.2743, 0.2443], ["B", 0.3738, 0.0982, 0.8887], ["B", 0.5914, 0.0325, 0.6032], ["La", 0.741, 0.203, 0.7155], ["B", 0.4942, 0.9109, 0.6816], ["B", 0.8911, 0.0128, 0.4049], ["B", 0.4916, 0.0536, 0.8316], ["O", 0.8472, 0.0851, 0.7387], ["O", 0.0044, 0.8938, 0.6086], ["B", 0.6315, 0.3279, 0.2556], ["O", 0.5858, 0.4687, 0.37], ["B", 0.2649, 0.0482, 0.8143], ["O", 0.9125, 0.6565, 0.7395], ["B", 0.9682, 0.1002, 0.7175], ["O", 0.2196, 0.7284, 0.3999], ["O", 0.5229, 0.3144, 0.2314], ["O", 0.1376, 0.5624, 0.7671], ["N", 0.9853, 0.9856, 0.3784], ["O", 0.8225, 0.38, 0.5457], ["N", 0.4824, 0.3478, 0.6596], ["O", 0.1565, 0.3264, 0.3559], ["O", 0.6295, 0.8116, 0.3155], ["La", 0.2364, 0.9029, 0.6095], ["B", 0.8177, 0.4538, 0.5065], ["O", 0.5791, 0.0744, 0.5559], ["O", 0.5709, 0.0297, 0.7965], ["B", 0.1835, 0.0328, 0.7242], ["La", 0.9069, 0.2398, 0.5826], ["O", 0.3854, 0.7901, 0.4885], ["O", 0.639, 0.6138, 0.2766], ["La", 0.7015, 0.8887, 0.7909], ["O", 0.6825, 0.4105, 0.7166], ["B", 0.1552, 0.6345, 0.6199], ["N", 0.3712, 0.6363, 0.6883], ["B", 0.9345, 0.6786, 0.4554], ["B", 0.2238, 0.2534, 0.7282], ["O", 0.8413, 0.0183, 0.5576], ["B", 0.2744, 0.1923, 0.487], ["B", 0.3619, 0.2135, 0.6607], ["N", 0.2122, 0.8408, 0.2726], ["N", 0.3826, 0.0362, 0.8], ["O", 0.6856, 0.3859, 0.4791], ["La", 0.6336, 0.8852, 0.495], ["O", 0.8219, 0.3358, 0.8012], ["La", 0.7402, 0.5056, 0.8072], ["O", 0.5137, 0.4447, 0.7871], ["N", 0.1225, 0.9229, 0.6883], ["O", 0.5526, 0.5231, 0.5401], ["La", 0.5505, 0.2845, 0.5674], ["O", 0.8353, 0.1769, 0.2837], ["O", 0.7816, 0.3589, 0.4004], ["B", 0.3303, 0.8925, 0.2951], ["La", 0.2301, 0.5607, 0.84], ["B", 0.3768, 0.6374, 0.6322], ["O", 0.956, 0.7385, 0.2829], ["O", 0.3177, 0.3911, 0.7417], ["N", 0.2712, 0.1715, 0.7049], ["B", 0.6882, 0.6124, 0.5585], ["O", 0.1416, 0.3317, 0.6132], ["B", 0.1084, 0.638, 0.3823], ["B", 0.4589, 0.7341, 0.7251], ["La", 0.0842, 0.2643, 0.4458], ["O", 0.4542, 0.7057, 0.7769], ["O", 0.6336, 0.2891, 0.3052], ["La", 0.4445, 0.7422, 0.3839], ["N", 0.9574, 0.7814, 0.4269], ["B", 0.383, 0.4084, 0.7923], ["O", 0.4425, 0.9347, 0.3167], ["N", 0.1886, 0.9655, 0.3984], ["N", 0.0232, 0.3441, 0.8517], ["La", 0.6682, 0.1196, 0.3537], ["B", 0.9259, 0.4335, 0.4064], ["La", 0.7815, 0.5327, 0.33], ["O", 0.7661, 0.422, 0.239], ["O", 0.7092, 0.0791, 0.6312], ["La", 0.5372, 0.5525, 0.6996], ["O", 0.9165, 0.357, 0.6657], ["B", 0.9223, 0.3404, 0.8269], ["N", 0.1607, 0.0152, 0.7795], ["O", 0.5714, 0.9593, 0.4184], ["N", 0.9162, 0.5832, 0.4885], ["O", 0.9866, 0.4033, 0.4428], ["N", 0.418, 0.9541, 0.7122], ["O", 0.3467, 0.1312, 0.6203], ["B", 0.4521, 0.5326, 0.5696], ["B", 0.0405, 0.6841, 0.8624], ["O", 0.3759, 0.1751, 0.5067], ["O", 0.6422, 0.2688, 0.6471], ["N", 0.4923, 0.0892, 0.8843], ["O", 0.734, 0.543, 0.5848], ["N", 0.2653, 0.6248, 0.6016], ["O", 0.1292, 0.6598, 0.6698], ["La", 0.7536, 0.877, 0.6294], ["O", 0.8554, 0.9819, 0.4553], ["La", 0.8819, 0.5487, 0.6473], ["O", 0.3563, 0.5305, 0.3305], ["La", 0.0152, 0.1398, 0.3066], ["N", 0.2674, 0.095, 0.8687], ["B", 0.8236, 0.6998, 0.7262], ["B", 0.448, 0.0008, 0.761], ["O", 0.7417, 0.7045, 0.7641], ["B", 0.0805, 0.7881, 0.2777], ["N", 0.5749, 0.8597, 0.7031], ["B", 0.5974, 0.3393, 0.6764], ["B", 0.2324, 0.0607, 0.3623], ["O", 0.2675, 0.1415, 0.325], ["O", 0.1463, 0.136, 0.5072], ["N", 0.1682, 0.7365, 0.85], ["O", 0.2828, 0.4998, 0.4171], ["O", 0.1865, 0.8712, 0.5219], ["N", 0.0886, 0.2156, 0.7388], ["La", 0.1558, 0.7752, 0.7536], ["O", 0.5709, 0.7051, 0.4409], ["La", 0.4987, 0.4818, 0.4448], ["La", 0.4195, 0.3704, 0.295], ["O", 0.9113, 0.6267, 0.8682], ["La", 0.3674, 0.9774, 0.4628], ["B", 0.2621, 0.4535, 0.3667], ["H", 0.2093, 0.2149, 0.2168], ["H", 0.7643, 0.4632, 0.2066], ["H", 0.8314, 0.2286, 0.2552], ["H", 0.191, 0.3452, 0.2237], ["H", 0.5129, 0.5063, 0.8722], ["H", 0.5556, 0.0965, 0.9127], ["H", 0.6084, 0.4937, 0.9164], ["H", 0.6461, 0.6413, 0.897]]}, "structure_after_r2scan": {"lattice_angstrom": [[11.424, 0.0, 0.0], [-5.712, 9.894, 0.0], [0.0, 0.0, 26.019]], "sites_fractional": [["W", 0.2152, 0.6901, 0.0623], ["Se", 0.8812, 0.3565, 0.9975], ["Se", 0.8828, 0.3557, 0.1264], ["W", 0.381, 0.022, 0.063], ["Se", 0.0483, 0.6897, 0.9982], ["Se", 0.0487, 0.6898, 0.1268], ["W", 0.2154, 0.1899, 0.0621], ["Se", 0.882, 0.8556, 0.9975], ["Se", 0.8813, 0.8567, 0.1266], ["W", 0.3815, 0.5224, 0.062], ["Se", 0.0485, 0.189, 0.9973], ["Se", 0.0473, 0.1891, 0.1256], ["W", 0.5478, 0.8569, 0.0624], ["Se", 0.2152, 0.5237, 0.9975], ["Se", 0.2145, 0.5219, 0.126], ["W", 0.5478, 0.3564, 0.0629], ["Se", 0.2148, 0.022, 0.9985], ["Se", 0.2145, 0.0233, 0.127], ["W", 0.7155, 0.6905, 0.0622], ["Se", 0.3822, 0.3561, 0.9977], ["Se", 0.3816, 0.3566, 0.1266], ["W", 0.8812, 0.0221, 0.0616], ["Se", 0.5482, 0.6908, 0.9983], ["Se", 0.5479, 0.6895, 0.1264], ["W", 0.7158, 0.1898, 0.0624], ["Se", 0.3814, 0.8568, 0.9981], ["Se", 0.3815, 0.8558, 0.1271], ["W", 0.8825, 0.5228, 0.0625], ["Se", 0.5477, 0.1897, 0.9995], ["Se", 0.5488, 0.1897, 0.1269], ["W", 0.0477, 0.8559, 0.0626], ["Se", 0.7157, 0.5223, 0.9989], ["Se", 0.7149, 0.5237, 0.1263], ["W", 0.0479, 0.3559, 0.0614], ["Se", 0.7143, 0.023, 0.9977], ["Se", 0.7156, 0.0229, 0.1264], ["O", 0.2931, 0.3803, 0.8364], ["La", 0.1307, 0.4323, 0.6985], ["La", 0.977, 0.8987, 0.5189], ["O", 0.0554, 0.6258, 0.5841], ["O", 0.3176, 0.4143, 0.5571], ["La", 0.1648, 0.6087, 0.5067], ["O", 0.8468, 0.9754, 0.8464], ["O", 0.2807, 0.2674, 0.444], ["N", 0.9856, 0.5179, 0.371], ["B", 0.0145, 0.885, 0.394], ["O", 0.1025, 0.3708, 0.5302], ["B", 0.0148, 0.935, 0.6581], ["O", 0.5486, 0.1862, 0.4215], ["O", 0.4689, 0.9163, 0.6264], ["B", 0.1833, 0.3712, 0.5705], ["O", 0.8605, 0.1022, 0.3798], ["O", 0.773, 0.6867, 0.676], ["O", 0.7354, 0.7391, 0.5439], ["La", 0.0532, 0.1403, 0.8348], ["B", 0.6585, 0.2992, 0.4345], ["N", 0.6292, 0.5956, 0.8792], ["N", 0.4804, 0.6191, 0.6095], ["N", 0.9417, 0.9977, 0.6778], ["B", 0.6237, 0.7103, 0.2982], ["N", 0.2147, 0.2914, 0.2484], ["B", 0.3815, 0.1273, 0.8799], ["B", 0.5818, 0.0265, 0.6037], ["La", 0.7328, 0.199, 0.7155], ["B", 0.4806, 0.8964, 0.6806], ["B", 0.8818, 0.9987, 0.3991], ["B", 0.4916, 0.0716, 0.8246], ["O", 0.8365, 0.0773, 0.7395], ["O", 0.9892, 0.8848, 0.6075], ["B", 0.643, 0.3438, 0.2546], ["O", 0.591, 0.458, 0.3743], ["B", 0.2508, 0.0381, 0.8121], ["O", 0.8998, 0.6464, 0.7402], ["B", 0.9558, 0.0896, 0.7173], ["O", 0.2107, 0.7329, 0.3927], ["O", 0.5403, 0.3378, 0.228], ["O", 0.1228, 0.5481, 0.7682], ["N", 0.959, 0.9589, 0.3681], ["O", 0.8147, 0.3827, 0.5491], ["N", 0.4695, 0.3362, 0.6626], ["O", 0.1382, 0.3242, 0.3626], ["O", 0.6025, 0.8024, 0.3135], ["La", 0.227, 0.8918, 0.6119], ["B", 0.8079, 0.4484, 0.5073], ["O", 0.5719, 0.0731, 0.5569], ["O", 0.5648, 0.0363, 0.7903], ["B", 0.1663, 0.0172, 0.7235], ["La", 0.8915, 0.2326, 0.5833], ["O", 0.3737, 0.7816, 0.4836], ["O", 0.641, 0.6143, 0.2834], ["La", 0.6891, 0.8803, 0.7886], ["O", 0.6726, 0.4035, 0.7178], ["B", 0.1462, 0.6239, 0.6192], ["N", 0.3592, 0.6254, 0.6884], ["B", 0.9177, 0.6619, 0.4498], ["B", 0.2128, 0.2407, 0.7292], ["O", 0.8234, 0.0131, 0.5549], ["B", 0.2638, 0.1881, 0.4867], ["B", 0.3502, 0.2011, 0.662], ["N", 0.2174, 0.8505, 0.2653], ["N", 0.3689, 0.0262, 0.7974], ["O", 0.6773, 0.3737, 0.4796], ["La", 0.6355, 0.8847, 0.4924], ["O", 0.8046, 0.3251, 0.8048], ["La", 0.7312, 0.5006, 0.8082], ["O", 0.5014, 0.4275, 0.7928], ["N", 0.1067, 0.9079, 0.6872], ["O", 0.5405, 0.5174, 0.5381], ["La", 0.5386, 0.2791, 0.568], ["O", 0.8296, 0.1733, 0.281], ["O", 0.7707, 0.3478, 0.4001], ["B", 0.3271, 0.8988, 0.2938], ["La", 0.2138, 0.5452, 0.8407], ["B", 0.3677, 0.6275, 0.6323], ["O", 0.96, 0.7302, 0.2787], ["O", 0.3082, 0.3766, 0.7444], ["N", 0.2562, 0.1566, 0.7051], ["B", 0.6755, 0.6073, 0.5566], ["O", 0.1246, 0.3156, 0.6157], ["B", 0.1016, 0.6282, 0.3813], ["B", 0.4462, 0.7222, 0.7253], ["La", 0.058, 0.2432, 0.4498], ["O", 0.4447, 0.6927, 0.7772], ["O", 0.629, 0.2937, 0.3036], ["La", 0.4308, 0.7367, 0.3866], ["N", 0.9314, 0.7497, 0.4141], ["B", 0.3708, 0.3939, 0.7959], ["O", 0.4334, 0.9397, 0.3195], ["N", 0.1632, 0.9575, 0.4026], ["N", 0.0058, 0.3301, 0.8546], ["La", 0.6624, 0.1153, 0.3522], ["B", 0.9129, 0.4164, 0.4098], ["La", 0.7911, 0.5435, 0.3358], ["O", 0.7823, 0.4331, 0.2426], ["O", 0.6981, 0.072, 0.6328], ["La", 0.5249, 0.5412, 0.7021], ["O", 0.9073, 0.3515, 0.6657], ["B", 0.904, 0.327, 0.8303], ["N", 0.1428, 0.9979, 0.7786], ["O", 0.5713, 0.9554, 0.417], ["N", 0.9043, 0.5782, 0.4874], ["O", 0.9605, 0.3812, 0.4497], ["N", 0.3952, 0.9302, 0.7108], ["O", 0.3399, 0.1209, 0.6212], ["B", 0.4416, 0.5213, 0.5707], ["B", 0.0312, 0.6753, 0.8646], ["O", 0.3703, 0.1764, 0.5045], ["O", 0.6357, 0.266, 0.6471], ["N", 0.5083, 0.1373, 0.8735], ["O", 0.7208, 0.5395, 0.5842], ["N", 0.2561, 0.6133, 0.6009], ["O", 0.1195, 0.649, 0.6691], ["La", 0.7408, 0.8671, 0.6277], ["O", 0.8622, 0.9765, 0.4516], ["La", 0.8711, 0.5411, 0.645], ["O", 0.3675, 0.5055, 0.3488], ["La", 0.0151, 0.1471, 0.3062], ["N", 0.2621, 0.1, 0.8646], ["B", 0.8109, 0.6895, 0.726], ["B", 0.4311, 0.9867, 0.7581], ["O", 0.7289, 0.6952, 0.764], ["B", 0.0849, 0.7887, 0.2726], ["N", 0.5625, 0.8473, 0.7026], ["B", 0.5879, 0.3322, 0.6774], ["B", 0.2115, 0.0542, 0.3669], ["O", 0.2539, 0.1365, 0.3297], ["O", 0.1363, 0.1241, 0.5077], ["N", 0.1588, 0.7251, 0.8522], ["O", 0.2556, 0.4987, 0.4254], ["O", 0.1801, 0.8703, 0.522], ["N", 0.0771, 0.2046, 0.7388], ["La", 0.1409, 0.7596, 0.7537], ["O", 0.5621, 0.6984, 0.4405], ["La", 0.4869, 0.4752, 0.444], ["La", 0.4306, 0.3592, 0.3015], ["O", 0.902, 0.619, 0.871], ["La", 0.3547, 0.9702, 0.4624], ["B", 0.2504, 0.442, 0.3777], ["H", 0.2265, 0.2398, 0.2186], ["H", 0.7928, 0.487, 0.2125], ["H", 0.8303, 0.2347, 0.2554], ["H", 0.2097, 0.369, 0.2311], ["H", 0.5338, 0.5688, 0.8679], ["H", 0.5824, 0.1626, 0.8996], ["H", 0.6205, 0.5478, 0.9132], ["H", 0.6846, 0.6964, 0.8872]]}, "definitions": "The barrier for holes is the channel's valence edge less the insulator's, and that for electrons is the insulator's conduction edge less the channel's. By our own rule, the glass's valence edge passes over one filled level for every 20 anions, which in oxides usually puts it 0.2 to 0.7 eV under the highest, and with nitrogen can put it further. Its conduction edge passes over up to as many empty levels that are spread over fewer than ten atoms.", "run_times": ["r²SCAN and HSE06 on the channel in our DFT code, 2 runs (3 to 12 atoms): 24 to 45 s each on 16 vCPUs (AMD EPYC, Intel Xeon).", "melt, quench and vibrations of the glass with PET-MAD, 6 runs (115 atoms): 1,435 to 3,580 s each on 4 vCPUs (AMD EPYC, Intel Xeon).", "r²SCAN relaxation of the glass in our DFT code, 6 runs (115 atoms): 233 to 1,239 s each on 16 vCPUs (AMD EPYC, Intel Xeon).", "levels of the glass in our DFT code, once with HSE06 and twice with dielectric-dependent PBE0, 6 runs (115 atoms): 185 to 329 s each on 16 vCPUs (AMD EPYC).", "melt and quench of the film with PET-MAD, 16 runs (150 atoms): 1,401 to 4,315 s each on 4 vCPUs (AMD EPYC, Intel Xeon).", "relaxation of the sheet on the film with PET-MAD and D3, 16 runs (186 atoms): 376 to 852 s each on 4 vCPUs (AMD EPYC, Intel Xeon).", "r²SCAN+rVV10 relaxation of the stack in our DFT code, 16 runs (186 atoms): 89 to 483 s each on 16 vCPUs (AMD EPYC, Intel Xeon)."]}